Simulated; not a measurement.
{"reaction": "VEt4 + H2O → VEt3(OH) + C2H6", "what": "Exchange of Et in tetraethylvanadium with H2O, in the gas", "ligands": {"Et": "ethyl", "OH": "hydroxo"}, "about": "Each species is calculated as one uncharged molecule in vacuum, in its lowest form found, whatever its form in a real solid, liquid or vapour. Molecules are chosen to fill series, and some have never been made.", "series": ["Exchange of Et in MEt4 with H2O, in the gas", "Exchange of X in VX4 with H2O, in the gas"], "method": {"program": "The DFT code, in Gaussian basis sets, with all electrons and scalar relativity (X2C).", "structures": "Shapes, conformers and spins were searched with the learned potential OrbMol-v2. The lowest few of each spin were then relaxed in PBE0-D3(BJ), which also gave the harmonic vibrations. That used x2c-TZVPPall on C and H, and the energies' basis on other atoms.", "energies": "Single points on those structures, each with a search for lower electronic states, in x2c-TZVPPall (quadruple zeta from K on) with added diffuse functions, and with no counterpoise correction. Open shells are unrestricted, and so is a singlet where that lowers it. Each species has the spin that is lowest in ωB97M-V, which is the main method. ωB97M(2) is a double hybrid. Its second-order term can fail badly for a partly filled d shell, above all in the first row.", "CCSD(T)": "On restricted Hartree–Fock orbitals, in x2c-TZVPPall, plus MP2's change on going to x2c-QZVPPall with added diffuse functions. Hf to Hg instead have cc-pwCVTZ-PP and cc-pwCVQZ-PP, with core potentials. The valence is correlated, with any shells just under it, and the rest is frozen. It isn't extrapolated to a complete basis.", "thermal_terms": "An ideal gas at 1 bar, of rigid rotors with PBE0-D3(BJ)'s unscaled harmonic vibrations. The entropy of modes under about 100 cm⁻¹ is damped by Grimme's formula. Only one conformer counts, so entropies and free energies of floppy molecules are rough. All the methods share these terms, and the spin–orbit shift.", "charges_and_bond_orders": "Intrinsic charges and spin populations come from the DFT code's own form of intrinsic atomic orbitals, and bond orders are Wiberg–Mayer indices in similar orbitals.", "spin_orbit_coupling": "Only degenerate radicals' first-order lowering is counted, from their PBE0 orbitals, or for a free atom from the DFT code's built-in PBE atom."}, "check_against_measurements": "This reaction counts as unchecked, as the check had too few cases like it. On 30 measured exchange enthalpies (nearly all the mean, per ligand, of replacing all of a centre's halides, methyls or hydrides with HF or water), ωB97M-V is off by a mean of 5 kJ/mol (11%), and passes the marks that were set beforehand.", "check_of_the_search": "Of 139 random reactions that were searched again, with 2.5 times the effort and other random starts, 0 of 263 species and 2 of 32 saddles came out over 4 kJ/mol lower. The largest fall in a barrier was 41 kJ/mol (13%). The reaction enthalpies moved by a mean of 0.1 kJ/mol (0.04%). That leaves out 1 whose repeat hadn't ended.", "products_less_reactants": {"enthalpy_at_298_K_kJ_per_mol": {"ωB97M-V": -157.1, "PBE0-D3(BJ)": -152.5, "r²SCAN-D4": -160.6, "ωB97M(2)": -159.4, "CCSD(T)": -156.0}, "agreement": "The 5 values agree on its sign. They span 8 kJ/mol, or 5% of ωB97M-V's.", "its_parts_kJ_per_mol": {"ωB97M-V electronic energy": -162.4, "spin–orbit shift": 0.0, "PBE0-D3(BJ) zero-point energy": 9.8, "heating to 298 K": -4.5}, "PBE0-D3(BJ)_entropy_at_298_K_J_per_mol_K": 6, "ωB97M-V_Gibbs_energy_at_1_bar_kJ_per_mol": {"298 K": -159, "500 K": -161, "700 K": -164}, "D3(BJ)_dispersion's_part_of_PBE0's_value_kJ_per_mol": 8.6}, "barrier": {"path": "One step, in the reactant's spin, in which one molecule of the co-reactant binds to the centre, and passes a hydrogen to the leaving ligand's donor atom. No other mechanism was searched, and one may be faster. Any complex of the two reactants isn't calculated here. Where a Lewis acid meets a base such as NH3 or H2O, the barrier from their complex can be higher by 100 kJ/mol or more.", "search": "It's the lowest found in 40 tries with the learned potential OrbMol-v2, refined in PBE0-D3(BJ). Only the potential's own saddle, which lies close by, was followed downhill to both sides.", "check_against_measurements": "This kind of step is unchecked, as the check had no such case. A check on 9 measured activation energies (of β-hydride elimination from alkyls of B, Al and Ga, and of the decay of SiH4, Si2H6 and GeH4) missed its marks, as only 5 gave a saddle in PBE0. With ωB97M-V added for such saddles, 9 of the same cases give one, and ωB97M-V is off by a mean of 10 kJ/mol (6.3%), and most on Si2H6, whose saddle lies under its products. Its changes between like molecules are 83% off, and too few are clear for a verdict.", "from_the_separate_reactants_to_the_saddle_without_tunnelling": {"enthalpy_at_298_K_kJ_per_mol": {"ωB97M-V": 34.0, "PBE0-D3(BJ)": 28.2, "r²SCAN-D4": 17.5, "ωB97M(2)": 27.3, "CCSD(T)": 27.6}, "agreement": "The 5 values agree on its sign. They span 17 kJ/mol, or 49% of ωB97M-V's.", "its_parts_kJ_per_mol": {"ωB97M-V electronic energy": 35.7, "spin–orbit shift": 0.0, "PBE0-D3(BJ) zero-point energy": 6.2, "heating to 298 K": -8.0}, "PBE0-D3(BJ)_entropy_at_298_K_J_per_mol_K": -168, "ωB97M-V_Gibbs_energy_at_1_bar_kJ_per_mol": {"298 K": 84, "500 K": 117, "700 K": 149}, "D3(BJ)_dispersion's_part_of_PBE0's_value_kJ_per_mol": -10.9}, "saddle_in_PBE0-D3(BJ)": {"imaginary_wavenumber_cm⁻¹": 991, "breaking": [{"bond": "O–H", "length_Å": 1.144, "order": 0.48}, {"bond": "V–C", "length_Å": 2.241, "order": 0.46}], "forming": [{"bond": "C–H", "length_Å": 1.469, "order": 0.33}, {"bond": "V–O", "length_Å": 2.061, "order": 0.4}], "moving_hydrogen's_intrinsic_charge_e": 0.31, "centre's_intrinsic_charge_e": 1.31, "atoms_Å": "V 0.000 0.000 0.000; C -2.086 1.485 1.689; C -0.785 1.594 0.918; H -2.013 0.758 2.501; H -2.374 2.440 2.141; H -2.906 1.172 1.041; H 0.057 1.895 1.561; H -0.846 2.328 0.103; C -2.251 0.189 -2.117; C -1.604 -0.694 -1.066; H -3.160 -0.259 -2.530; H -2.536 1.163 -1.708; H -1.580 0.379 -2.958; H -2.330 -0.952 -0.281; H -1.283 -1.652 -1.497; C 1.296 -0.504 -2.706; C 0.963 0.593 -1.712; H 1.835 -0.124 -3.580; H 1.932 -1.282 -2.268; H 0.397 -1.004 -3.072; H 0.256 1.310 -2.148; H 1.860 1.150 -1.421; C 0.577 -2.415 2.501; C -0.151 -1.824 1.294; H 0.952 -1.634 3.165; H 1.439 -3.016 2.200; H -0.078 -3.064 3.089; H -0.532 -2.616 0.646; H -1.028 -1.268 1.655; O 1.919 -0.473 0.583; H 1.135 -1.258 0.862; H 2.534 -0.712 -0.113"}}, "rates": {"method": "Transition-state theory for this one path, with no tunnelling or recrossing, for a free precursor molecule in 100 Pa of the co-reactant. It's capped where the step or its reverse would outrun the collisions of hard spheres 5 Å across. Where the two bind by over about 90 kJ/mol, most of the precursor can be held as their complex, and reacts more slowly than this. It's the forward rate alone, in the high-pressure limit, so a small molecule at a reactor's pressure can be far slower, and a surface far faster. The rates aren't checked against measurements, and an error of 10 kJ/mol changes one 8-fold at 300 °C. The methods share their entropies, whose error can be tenfold too, and isn't in the spread.", "200 °C": {"log10_of_the_rate_per_s": {"ωB97M-V": -2.4, "PBE0-D3(BJ)": -1.8, "r²SCAN-D4": -0.6, "ωB97M(2)": -1.7, "CCSD(T)": -1.7}, "spread_across_methods_in_powers_of_ten": 1.8, "in_ωB97M-V": {"set_by": "the saddle", "ΔH_kJ_per_mol": 33, "log10_of_the_prefactor_of_exp(−ΔH/RT)_per_s": 1.3}}, "300 °C": {"log10_of_the_rate_per_s": {"ωB97M-V": -1.6, "PBE0-D3(BJ)": -1.1, "r²SCAN-D4": -0.1, "ωB97M(2)": -1.0, "CCSD(T)": -1.1}, "spread_across_methods_in_powers_of_ten": 1.5, "in_ωB97M-V": {"set_by": "the saddle", "ΔH_kJ_per_mol": 33, "log10_of_the_prefactor_of_exp(−ΔH/RT)_per_s": 1.4}}, "400 °C": {"log10_of_the_rate_per_s": {"ωB97M-V": -1.1, "PBE0-D3(BJ)": -0.6, "r²SCAN-D4": 0.2, "ωB97M(2)": -0.5, "CCSD(T)": -0.6}, "spread_across_methods_in_powers_of_ten": 1.3, "in_ωB97M-V": {"set_by": "the saddle", "ΔH_kJ_per_mol": 34, "log10_of_the_prefactor_of_exp(−ΔH/RT)_per_s": 1.6}}}, "species": [{"species": "VEt4", "name": "tetraethylvanadium", "formula": "C8H20V", "spin": "doublet", "⟨S²⟩_in_ωB97M-V": 0.769, "starts_relaxed": {"by the learned potential": 44, "by DFT, until clearly higher": 3}, "in_PBE0-D3(BJ)": {"bonds_to_the_centre": [{"ligand": "Et", "count": 4, "distances_Å": {"V–C": 2.012}, "bond_order": 0.86, "relaxed_force_constant_N_per_m": 189, "ligand's_intrinsic_charge_e": -0.32}], "angles_degrees": {"C–V–C": [105, 111, 112]}, "centre's_charge_e": {"intrinsic": 1.29, "Bader": 1.69}, "centre's_intrinsic_spin_population": 1.18, "dipole_moment_D": 0.01, "highest_filled_level_eV": -6.05, "orbital_gap_eV": 4.31, "zero_point_energy_kJ_per_mol": 664.3, "entropy_at_298_K_J_per_mol_K": 533, "strongest_harmonic_infrared_bands_[cm⁻¹,km/mol]": [[484, 89], [569, 76], [3022, 190], [3081, 94], [3105, 109]], "atoms_Å": "V 0.000 0.000 0.000; C -1.332 1.486 2.259; C -0.319 1.630 1.136; H -1.115 0.621 2.892; H -1.356 2.361 2.917; H -2.343 1.354 1.867; H 0.700 1.781 1.530; H -0.538 2.492 0.494; C -1.891 0.812 -2.201; C -1.670 -0.215 -1.103; H -2.745 0.565 -2.841; H -2.081 1.803 -1.784; H -1.019 0.898 -2.856; H -2.539 -0.298 -0.439; H -1.496 -1.221 -1.521; C 1.832 -0.788 -2.257; C 1.644 0.222 -1.137; H 2.662 -0.526 -2.922; H 2.041 -1.784 -1.861; H 0.939 -0.869 -2.882; H 1.454 1.234 -1.534; H 2.532 0.297 -0.498; C 1.395 -1.512 2.204; C 0.353 -1.642 1.107; H 1.196 -0.653 2.852; H 2.396 -1.376 1.787; H 1.435 -2.394 2.851; H 0.555 -2.495 0.448; H -0.656 -1.798 1.525"}}, {"species": "H2O", "name": "water", "formula": "H2O", "smiles": "O", "spin": "singlet"}, {"species": "VEt3(OH)", "name": "triethyl(hydroxo)vanadium", "formula": "C6H16OV", "spin": "doublet", "⟨S²⟩_in_ωB97M-V": 0.765, "starts_relaxed": {"by the learned potential": 32, "by DFT, until clearly higher": 3}, "in_PBE0-D3(BJ)": {"bonds_to_the_centre": [{"ligand": "Et", "count": 3, "distances_Å": {"V–C": 2.01}, "bond_order": 0.87, "relaxed_force_constant_N_per_m": 199, "ligand's_intrinsic_charge_e": -0.3}, {"ligand": "OH", "count": 1, "distances_Å": {"V–O": 1.775}, "bond_order": 0.97, "relaxed_force_constant_N_per_m": 376, "ligand's_intrinsic_charge_e": -0.41}], "angles_degrees": {"C–V–C": [104, 106, 109], "C–V–O": [107, 113, 118]}, "centre's_charge_e": {"intrinsic": 1.35, "Bader": 1.8}, "centre's_intrinsic_spin_population": 1.14, "dipole_moment_D": 0.99, "highest_filled_level_eV": -6.18, "orbital_gap_eV": 4.39, "zero_point_energy_kJ_per_mol": 534.7, "entropy_at_298_K_J_per_mol_K": 500, "strongest_harmonic_infrared_bands_[cm⁻¹,km/mol]": [[612, 162], [752, 175], [3025, 134], [3108, 84], [3894, 105]], "atoms_Å": "V 0.000 0.000 0.000; C -1.039 -1.068 2.617; C -0.877 0.201 1.798; H -1.606 -0.896 3.538; H -1.566 -1.843 2.056; H -0.070 -1.480 2.911; H -1.851 0.634 1.526; H -0.323 0.976 2.342; C 1.095 1.911 -2.059; C 0.196 1.820 -0.839; H 1.243 2.944 -2.391; H 0.672 1.362 -2.903; H 2.088 1.496 -1.864; H -0.798 2.239 -1.035; H 0.618 2.373 0.015; C 2.774 0.347 1.178; C 1.869 -0.619 0.429; H 2.374 0.582 2.167; H 3.780 -0.058 1.327; H 2.886 1.292 0.641; H 1.772 -1.576 0.959; H 2.273 -0.853 -0.568; O -0.950 -0.980 -1.135; H -0.585 -1.529 -1.832"}}, {"species": "C2H6", "name": "ethane", "formula": "C2H6", "smiles": "CC", "spin": "singlet"}], "run_times": ["search over shapes, conformers and spins, with the learned potential OrbMol-v2, 4 runs (3 to 29 atoms): 12 to 303 s each on 4 vCPUs (AMD EPYC, Intel Xeon).", "PBE0-D3(BJ) relaxations and vibrations, in the DFT code (29 atoms): 844 s on 16 vCPUs (AMD EPYC).", "single points in four functionals, with PBE0's charges and bond orders, in the DFT code, 2 runs (29 to 32 atoms): 434 to 435 s each on 16 vCPUs (AMD EPYC).", "PBE0-D3(BJ) relaxations and vibrations, in the DFT code, 2 runs (3 to 8 atoms): 7 to 12 s each on 4 vCPUs (AMD EPYC).", "single points in four functionals, with PBE0's charges and bond orders, in the DFT code, 2 runs (3 to 8 atoms): 13 to 19 s each on 4 vCPUs (AMD EPYC).", "PBE0-D3(BJ) relaxations and vibrations, in the DFT code (24 atoms): 1,080 s on 8 vCPUs (AMD EPYC).", "single points in four functionals, with PBE0's charges and bond orders, in the DFT code (24 atoms): 566 s on 8 vCPUs (AMD EPYC).", "CCSD(T) in a triple-zeta basis, and MP2 in a quadruple-zeta one, in the DFT code, 3 runs (24 to 32 atoms): 123 to 409 s each on one H200.", "CCSD(T) in a triple-zeta basis, and MP2 in a quadruple-zeta one, in the DFT code, 2 runs (3 to 8 atoms): 3 to 8 s each on 4 vCPUs (AMD EPYC).", "search for the saddle point, with the learned potential OrbMol-v2 (32 atoms): 1,303 s on 4 vCPUs (AMD EPYC).", "PBE0-D3(BJ) saddle search and vibrations, in the DFT code (32 atoms): 351 s on 16 vCPUs (AMD EPYC)."]}